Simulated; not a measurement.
{"formula": "Rb2LiPuBr6", "space_group": "P2_1/c", "property": "orbital make-up of the electronic states", "method": {"name": "r²SCAN+U (U = 1 eV on Pu), with Löwdin's projections of the states", "program": "dft", "known_error": "We haven't tested it with a U on an f shell, and without a U another choice of orbitals often changes a share by 10 to 60% of itself, and typically moves a centre by 0.1 eV, or by 0.3 for an early metal's d and 0.7 for a metal's p."}, "notes": ["The DFT code projects the states on free atoms' orbitals, made orthogonal by Löwdin's method, and our own script averages over energy, so counts and shares are approximate.", "A shell's centre is the mean energy of the middle 80% of its filled states, over all its element's atoms, and its marks are the means around their 10% and 90% points. Its count includes its share of the bonds, so a formally empty shell has one too.", "Energies are from the valence-band top, and states are counted down to −12 eV, or −17 for Rb 4p, Pu 6d and Br 4p. A shell may have gaps between its marks, so its centre is a mean and needn't be a level. Weight in a distant band can pull a mark far out, and the centre too.", "The U lowers the filled states of the shell that it acts on and raises the empty ones, so these figures depend on its size.", "In reality the 5f states of Pu are much changed by spin–orbit coupling and by correlation, which are left out, so their figures are only a rough guide.", "The shares of the highest filled and the lowest empty state are means over any states that are degenerate with them. Those within 0.3 eV can differ, since a flatter band nearby can outweigh that state.", "The rest of the states lies in shells that aren't named, such as most elements' outer s, or in no orbital, as between the atoms. Most metals' empty p shells aren't projected on, so their neighbours' counts and shares take in part of that weight.", "The d shell of Pu is wide enough to take in part of the neighbours' states, so its weight in the filled states can be too high.", "These states are calculated without spin–orbit coupling, which would split Br 4p and Rb 4p.", "The remaining notes are on the crystal's structure and ground state.", "With spin–orbit coupling a gap in r²SCAN+U is usually too narrow, so it needn't be nearer the real one than the gap without.", "r²SCAN+U can choose the wrong magnetic order, or give one to a crystal that really has none."], "caution": "The crystal's structure or ground state is in some doubt; see the notes after the results.", "values": {"filled_shells": {"Rb 4p": {"electrons_per_atom": 6.0, "centre_eV": -9.95, "lower_mark_eV": -10.0, "upper_mark_eV": -9.9}, "Pu 6d": {"electrons_per_atom": 1.9, "centre_eV": null, "lower_mark_eV": null, "upper_mark_eV": -1.9}, "Pu 5f": {"electrons_per_atom": 5.3, "centre_eV": -0.55, "lower_mark_eV": -1.9, "upper_mark_eV": 0.0}, "Br 4p": {"electrons_per_atom": 5.5, "centre_eV": -1.95, "lower_mark_eV": -3.0, "upper_mark_eV": -1.2}}, "shares_within_0.3_eV_of_the_valence_band_top_percent": {"Pu 5f": 87, "Br 4p": 12, "the rest": 1}, "shares_within_0.3_eV_of_the_conduction_band_bottom_percent": {"Pu 5f": 92, "Br 4p": 7, "the rest": 1}, "shares_of_the_highest_filled_state_percent": {"Pu 5f": 99}, "shares_of_the_lowest_empty_state_percent": {"Pu 5f": 94, "Br 4p": 5, "the rest": 1}, "other_spins_edge_below_the_valence_band_top_eV": 1.01, "other_spins_edge_above_the_conduction_band_bottom_eV": 1.72, "top_and_bottom_have_opposite_spins": false}, "structure": {"cell": {"a": 7.714, "b": 7.932, "c": 13.455, "beta": 124.74}, "sites": [["Rb", "4e", 0.2329, 0.0567, 0.749], ["Li", "2a", 0, 0, 0], ["Pu", "2d", 0.5, 0, 0.5], ["Br", "4e", 0.1649, 0.2091, 0.4641], ["Br", "4e", 0.2592, 0.7029, 0.4666], ["Br", "4e", 0.3106, 0.009, 0.2432]], "relaxed_in": "r²SCAN+U (U = 1 eV on Pu)", "starting_structure": "a calculated one from the Alexandria database"}, "ground_state": {"method": "r²SCAN+U", "program": "dft", "energy_above_hull_meV_per_atom": 18, "magnetic_order": "ferromagnetic", "kind_of_order_is_decided_in_this_method": false}, "notes_on_the_results": {"notes": ["Part of Pu 6d lies far down, among the s bands, which pull its lower mark down to −14.2 eV, and can pull its centre too, which comes out at −4.60 eV, so neither is given as a value.", "The highest energy at which Rb 4p holds most of the states is −9.87 eV, and the next band begins 6.05 eV above that.", "The remaining notes are on the crystal's structure and ground state.", "The ground state's moments on plutonium are the spins alone, without the orbital moments that spin–orbit coupling brings. The real moments on plutonium, and their order, may be quite different, or they may vanish.", "The magnetic order is undecided, since the lowest states are too close to rank with confidence. The spins lie 7.7 Å or more apart and hardly couple, so they would be paramagnetic at all but the lowest temperatures.", "The electrons with a U may settle in several states, and this is the lowest that a search found in this cell."]}, "run_times": {"this_property": ["r²SCAN+U single point with density of states (20 atoms, 48 k-points, 245-point k-mesh for the density of states, spin-polarised): 4.0 min on 16 vCPUs (Intel Xeon)."]}}